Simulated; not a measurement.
{"material": "amorphous Ga₀.₇Tb₀.₃O₁.₅ on 4H-SiC", "family": "amorphous insulators on GaN and silicon carbide", "design": {"channel": "4H-SiC", "host": "Ga", "guest": "Tb", "share": 0.3, "nitrogen": 0}, "what": "one periodic stack of amorphous Ga₀.₇Tb₀.₃O₁.₅ and 4H-SiC(0001), with two interfaces", "formula": "Ga28Tb12C120H24O72Si120", "method": "Quenched from the melt with the learned potential PET-MAD, and partly relaxed in r²SCAN (our DFT code) with the channel's inner planes held. The barriers use this stack's line-up, HSE06 edges for the channel, and dielectric-dependent PBE0 edges for the vibrating glass. The channel is two mirrored halves, whose backs are capped with hydrogen and face each other across a gap.", "check_against_measurements": {"summary": "Barriers for holes were compared with 18 photoemission values from three groups, mostly of simple oxides on GaN. A change of insulator within one group's values was 0.63 eV off, against 1.03 eV for predicting no change, but among the metal oxides alone it was hardly better than predicting no change. Barriers for electrons failed the same check (1.6 eV off, no better than no change), and oxynitrides, the interface's own dipole and the other properties are unchecked.", "properties": {"barrier for holes": {"bar": "missed, with an error in a change of 0.63 eV, where 0.5 was allowed and predicting no change gives 1.03", "least_change_taken_as_resolved": "0.65 eV"}}, "failed": {"barrier for electrons": "an error in a change of 1.63 eV, against a bar of 0.50 and 1.60 for predicting no change"}}, "known_limit": "Against 12 measured cases on GaN and SiC, ten of this method's conduction edges were within about 0.8 eV, as often high as low. MgO's was about 3 eV too low, and that of an oxide of Al and Ti 1.5 eV too high. So a change in the barrier for electrons between insulators was no better than predicting none. Where our DFT code holds a lanthanide's 4f shell in the core, it uses pslibrary's PAW files with an added f projector. That projector was set by agreement with VASP, so a repeat in VASP isn't wholly independent.", "caveats": ["The learned potential treated Tb as Y. DFT has Tb with its 4f shell in the core, so the edges leave out any 4f levels.", "By our own rule, a cell is partly crystallised if its cations' strongest Bragg peak is over half a perfect crystal's. Glassy ones have 0.15 to 0.4 of it, and some lie between.", "The hybrid's gaps of these glasses can miss those of real films by about 2 eV either way. Silica's is 9.9 eV against a measured 8.9 (Afanas'ev and Stesmans, 2000), and MgO's barriers on GaN are 2.3 eV for holes and 0.1 for electrons, against a measured 1.2 and 2.8 (Supardan and colleagues, 2019)."], "quench_ps": 14.1, "partly_crystallised": false, "strongest_bragg_peak_of_the_cations": 0.309, "barriers_ev": {"electrons": -0.174, "holes": 2.139}, "r2scan_gap_at_one_k_point_ev": 2.675, "largest_force_left_ev_angstrom": 0.065, "structure_from_learned_potential": {"lattice_angstrom": [[9.228, 5.328, 0.0], [-9.228, 5.328, 0.0], [0.0, 0.0, 43.932]], "sites_fractional": [["Si", 0.996, 0.5014, 0.6224], ["Si", 0.166, 0.8307, 0.6242], ["Si", 0.0022, 0.0061, 0.6242], ["Si", 0.1649, 0.3371, 0.6259], ["Si", 0.3329, 0.6665, 0.6239], ["Si", 0.3399, 0.1733, 0.6256], ["Si", 0.5007, 0.4996, 0.6265], ["Si", 0.6668, 0.8321, 0.6235], ["Si", 0.5019, 0.9995, 0.6231], ["Si", 0.6666, 0.3368, 0.623], ["Si", 0.8336, 0.6706, 0.6218], ["Si", 0.8296, 0.169, 0.6242], ["C", 0.1661, 0.6659, 0.6091], ["C", 0.3338, 0.0015, 0.6108], ["C", 0.1701, 0.171, 0.6113], ["C", 0.3343, 0.5, 0.6108], ["C", 0.5009, 0.833, 0.6095], ["C", 0.5008, 0.3363, 0.6096], ["C", 0.6648, 0.666, 0.6094], ["C", 0.8329, 0.0024, 0.6101], ["C", 0.6655, 0.1687, 0.6094], ["C", 0.8317, 0.5029, 0.6085], ["C", 0.0018, 0.8377, 0.6098], ["C", 0.9975, 0.3338, 0.6099], ["Si", 0.1667, 0.6665, 0.5664], ["Si", 0.3333, 0.0006, 0.5671], ["Si", 0.1676, 0.1677, 0.5674], ["Si", 0.3335, 0.4996, 0.5673], ["Si", 0.5001, 0.833, 0.5664], ["Si", 0.4997, 0.3339, 0.5667], ["Si", 0.6656, 0.666, 0.5665], ["Si", 0.8332, 0.0005, 0.5667], ["Si", 0.6665, 0.167, 0.5664], ["Si", 0.8328, 0.5004, 0.5659], ["Si", 0.0006, 0.8344, 0.5665], ["Si", 0.9997, 0.3332, 0.5667], ["C", 0.1667, 0.5, 0.5523], ["C", 0.3333, 0.8333, 0.5523], ["C", 0.1667, 1.0, 0.5523], ["C", 0.3333, 0.3333, 0.5523], ["C", 0.5, 0.6667, 0.5523], ["C", 0.5, 0.1667, 0.5523], ["C", 0.6667, 0.5, 0.5523], ["C", 0.8333, 0.8333, 0.5523], ["C", 0.6667, 1.0, 0.5523], ["C", 0.8333, 0.3333, 0.5523], ["C", 0.0, 0.6667, 0.5523], ["C", 0.0, 0.1667, 0.5523], ["Si", 0.1667, 0.5, 0.5092], ["Si", 0.3333, 0.8333, 0.5092], ["Si", 0.1667, 1.0, 0.5092], ["Si", 0.3333, 0.3333, 0.5092], ["Si", 0.5, 0.6667, 0.5092], ["Si", 0.5, 0.1667, 0.5092], ["Si", 0.6667, 0.5, 0.5092], ["Si", 0.8333, 0.8333, 0.5092], ["Si", 0.6667, 1.0, 0.5092], ["Si", 0.8333, 0.3333, 0.5092], ["Si", 0.0, 0.6667, 0.5092], ["Si", 0.0, 0.1667, 0.5092], ["C", 0.1667, 0.6667, 0.4948], ["C", 0.3333, 0.0, 0.4948], ["C", 0.1667, 0.1667, 0.4948], ["C", 0.3333, 0.5, 0.4948], ["C", 0.5, 0.8333, 0.4948], ["C", 0.5, 0.3333, 0.4948], ["C", 0.6667, 0.6667, 0.4948], ["C", 0.8333, 0.0, 0.4948], ["C", 0.6667, 0.1667, 0.4948], ["C", 0.8333, 0.5, 0.4948], ["C", 0.0, 0.8333, 0.4948], ["C", 0.0, 0.3333, 0.4948], ["Si", 0.1667, 0.6667, 0.4518], ["Si", 0.3333, 0.0, 0.4518], ["Si", 0.1667, 0.1667, 0.4518], ["Si", 0.3333, 0.5, 0.4518], ["Si", 0.5, 0.8333, 0.4518], ["Si", 0.5, 0.3333, 0.4518], ["Si", 0.6667, 0.6667, 0.4518], ["Si", 0.8333, 0.0, 0.4518], ["Si", 0.6667, 0.1667, 0.4518], ["Si", 0.8333, 0.5, 0.4518], ["Si", 0.0, 0.8333, 0.4518], ["Si", 0.0, 0.3333, 0.4518], ["C", 1.0, 0.5, 0.4376], ["C", 0.1667, 0.8333, 0.4376], ["C", 0.0, 0.0, 0.4376], ["C", 0.1667, 0.3333, 0.4376], ["C", 0.3333, 0.6667, 0.4376], ["C", 0.3333, 0.1667, 0.4376], ["C", 0.5, 0.5, 0.4376], ["C", 0.6667, 0.8333, 0.4376], ["C", 0.5, 1.0, 0.4376], ["C", 0.6667, 0.3333, 0.4376], ["C", 0.8333, 0.6667, 0.4376], ["C", 0.8333, 0.1667, 0.4376], ["Si", 1.0, 0.5, 0.3945], ["Si", 0.1667, 0.8333, 0.3945], ["Si", 0.0, 0.0, 0.3945], ["Si", 0.1667, 0.3333, 0.3945], ["Si", 0.3333, 0.6667, 0.3945], ["Si", 0.3333, 0.1667, 0.3945], ["Si", 0.5, 0.5, 0.3945], ["Si", 0.6667, 0.8333, 0.3945], ["Si", 0.5, 1.0, 0.3945], ["Si", 0.6667, 0.3333, 0.3945], ["Si", 0.8333, 0.6667, 0.3945], ["Si", 0.8333, 0.1667, 0.3945], ["C", 0.1667, 0.6667, 0.3802], ["C", 0.3333, 0.0, 0.3802], ["C", 0.1667, 0.1667, 0.3802], ["C", 0.3333, 0.5, 0.3802], ["C", 0.5, 0.8333, 0.3802], ["C", 0.5, 0.3333, 0.3802], ["C", 0.6667, 0.6667, 0.3802], ["C", 0.8333, 0.0, 0.3802], ["C", 0.6667, 0.1667, 0.3802], ["C", 0.8333, 0.5, 0.3802], ["C", 0.0, 0.8333, 0.3802], ["C", 0.0, 0.3333, 0.3802], ["H", 0.1667, 0.6667, 0.3558], ["H", 0.3333, 0.0, 0.3558], ["H", 0.1667, 0.1667, 0.3558], ["H", 0.3333, 0.5, 0.3558], ["H", 0.5, 0.8333, 0.3558], ["H", 0.5, 0.3333, 0.3558], ["H", 0.6667, 0.6667, 0.3558], ["H", 0.8333, 0.0, 0.3558], ["H", 0.6667, 0.1667, 0.3558], ["H", 0.8333, 0.5, 0.3558], ["H", 0.0, 0.8333, 0.3558], ["H", 0.0, 0.3333, 0.3558], ["Si", 0.0011, 0.4997, 0.0016], ["Si", 0.1708, 0.8353, 0.0001], ["Si", 0.0023, 0.0033, 0.0006], ["Si", 0.1659, 0.3349, 0.0004], ["Si", 0.3305, 0.6648, 0.9987], ["Si", 0.3329, 0.1722, 0.9994], ["Si", 0.5008, 0.5036, 0.9997], ["Si", 0.672, 0.8385, 0.9974], ["Si", 0.5012, 0.0029, 0.9985], ["Si", 0.6659, 0.3339, 0.9999], ["Si", 0.833, 0.6643, 0.0009], ["Si", 0.8328, 0.1672, 0.9997], ["C", 0.1662, 0.6676, 0.0147], ["C", 0.3353, 0.0041, 0.0134], ["C", 0.1671, 0.1689, 0.0147], ["C", 0.3326, 0.5006, 0.0143], ["C", 0.5009, 0.8345, 0.0121], ["C", 0.5009, 0.335, 0.0141], ["C", 0.6688, 0.6707, 0.0137], ["C", 0.8355, 0.0031, 0.014], ["C", 0.6668, 0.1673, 0.0137], ["C", 0.833, 0.4983, 0.0148], ["C", 0.0014, 0.8346, 0.0137], ["C", 0.999, 0.3329, 0.0146], ["Si", 0.1668, 0.6669, 0.0574], ["Si", 0.334, 0.0009, 0.0569], ["Si", 0.1669, 0.1672, 0.0575], ["Si", 0.3332, 0.5002, 0.057], ["Si", 0.5003, 0.8334, 0.0561], ["Si", 0.5, 0.3334, 0.0571], ["Si", 0.6668, 0.6678, 0.0568], ["Si", 0.8335, 0.0004, 0.0571], ["Si", 0.6664, 0.1665, 0.057], ["Si", 0.8329, 0.4995, 0.0576], ["Si", 0.0002, 0.8336, 0.0572], ["Si", 0.9998, 0.333, 0.0575], ["C", 0.1667, 0.5, 0.0715], ["C", 0.3333, 0.8333, 0.0715], ["C", 0.1667, 1.0, 0.0715], ["C", 0.3333, 0.3333, 0.0715], ["C", 0.5, 0.6667, 0.0715], ["C", 0.5, 0.1667, 0.0715], ["C", 0.6667, 0.5, 0.0715], ["C", 0.8333, 0.8333, 0.0715], ["C", 0.6667, 1.0, 0.0715], ["C", 0.8333, 0.3333, 0.0715], ["C", 0.0, 0.6667, 0.0715], ["C", 0.0, 0.1667, 0.0715], ["Si", 0.1667, 0.5, 0.1146], ["Si", 0.3333, 0.8333, 0.1146], ["Si", 0.1667, 1.0, 0.1146], ["Si", 0.3333, 0.3333, 0.1146], ["Si", 0.5, 0.6667, 0.1146], ["Si", 0.5, 0.1667, 0.1146], ["Si", 0.6667, 0.5, 0.1146], ["Si", 0.8333, 0.8333, 0.1146], ["Si", 0.6667, 1.0, 0.1146], ["Si", 0.8333, 0.3333, 0.1146], ["Si", 0.0, 0.6667, 0.1146], ["Si", 0.0, 0.1667, 0.1146], ["C", 0.1667, 0.6667, 0.129], ["C", 0.3333, 0.0, 0.129], ["C", 0.1667, 0.1667, 0.129], ["C", 0.3333, 0.5, 0.129], ["C", 0.5, 0.8333, 0.129], ["C", 0.5, 0.3333, 0.129], ["C", 0.6667, 0.6667, 0.129], ["C", 0.8333, 0.0, 0.129], ["C", 0.6667, 0.1667, 0.129], ["C", 0.8333, 0.5, 0.129], ["C", 0.0, 0.8333, 0.129], ["C", 0.0, 0.3333, 0.129], ["Si", 0.1667, 0.6667, 0.172], ["Si", 0.3333, 0.0, 0.172], ["Si", 0.1667, 0.1667, 0.172], ["Si", 0.3333, 0.5, 0.172], ["Si", 0.5, 0.8333, 0.172], ["Si", 0.5, 0.3333, 0.172], ["Si", 0.6667, 0.6667, 0.172], ["Si", 0.8333, 0.0, 0.172], ["Si", 0.6667, 0.1667, 0.172], ["Si", 0.8333, 0.5, 0.172], ["Si", 0.0, 0.8333, 0.172], ["Si", 0.0, 0.3333, 0.172], ["C", 1.0, 0.5, 0.1861], ["C", 0.1667, 0.8333, 0.1861], ["C", 0.0, 0.0, 0.1861], ["C", 0.1667, 0.3333, 0.1861], ["C", 0.3333, 0.6667, 0.1861], ["C", 0.3333, 0.1667, 0.1861], ["C", 0.5, 0.5, 0.1861], ["C", 0.6667, 0.8333, 0.1861], ["C", 0.5, 1.0, 0.1861], ["C", 0.6667, 0.3333, 0.1861], ["C", 0.8333, 0.6667, 0.1861], ["C", 0.8333, 0.1667, 0.1861], ["Si", 1.0, 0.5, 0.2293], ["Si", 0.1667, 0.8333, 0.2293], ["Si", 0.0, 0.0, 0.2293], ["Si", 0.1667, 0.3333, 0.2293], ["Si", 0.3333, 0.6667, 0.2293], ["Si", 0.3333, 0.1667, 0.2293], ["Si", 0.5, 0.5, 0.2293], ["Si", 0.6667, 0.8333, 0.2293], ["Si", 0.5, 1.0, 0.2293], ["Si", 0.6667, 0.3333, 0.2293], ["Si", 0.8333, 0.6667, 0.2293], ["Si", 0.8333, 0.1667, 0.2293], ["C", 0.1667, 0.6667, 0.2436], ["C", 0.3333, 0.0, 0.2436], ["C", 0.1667, 0.1667, 0.2436], ["C", 0.3333, 0.5, 0.2436], ["C", 0.5, 0.8333, 0.2436], ["C", 0.5, 0.3333, 0.2436], ["C", 0.6667, 0.6667, 0.2436], ["C", 0.8333, 0.0, 0.2436], ["C", 0.6667, 0.1667, 0.2436], ["C", 0.8333, 0.5, 0.2436], ["C", 0.0, 0.8333, 0.2436], ["C", 0.0, 0.3333, 0.2436], ["H", 0.1667, 0.6667, 0.268], ["H", 0.3333, 0.0, 0.268], ["H", 0.1667, 0.1667, 0.268], ["H", 0.3333, 0.5, 0.268], ["H", 0.5, 0.8333, 0.268], ["H", 0.5, 0.3333, 0.268], ["H", 0.6667, 0.6667, 0.268], ["H", 0.8333, 0.0, 0.268], ["H", 0.6667, 0.1667, 0.268], ["H", 0.8333, 0.5, 0.268], ["H", 0.0, 0.8333, 0.268], ["H", 0.0, 0.3333, 0.268], ["O", 0.1904, 0.1098, 0.7847], ["O", 0.1971, 0.9921, 0.9137], ["Ga", 0.7339, 0.889, 0.7477], ["Tb", 0.7696, 0.6804, 0.8119], ["Ga", 0.1177, 0.801, 0.8065], ["O", 0.5464, 0.1427, 0.7138], ["O", 0.7224, 0.4564, 0.834], ["Tb", 0.4953, 0.3775, 0.9271], ["Tb", 0.4695, 0.0017, 0.7567], ["O", 0.6545, 0.9867, 0.7728], ["O", 0.837, 0.6795, 0.66], ["O", 0.3231, 0.1841, 0.962], ["Ga", 0.8102, 0.9975, 0.9322], ["Ga", 0.9988, 0.3317, 0.9353], ["O", 0.9941, 0.665, 0.7128], ["Tb", 0.8827, 0.504, 0.8698], ["O", 0.2024, 0.9982, 0.7301], ["Ga", 0.3522, 0.9721, 0.9313], ["O", 0.9936, 0.1664, 0.9163], ["Ga", 0.8371, 0.494, 0.9394], ["O", 0.5017, 0.5043, 0.9635], ["O", 0.4723, 0.8634, 0.8579], ["O", 0.0127, 0.8886, 0.8223], ["O", 0.4767, 0.1892, 0.7911], ["O", 0.2818, 0.2733, 0.9042], ["Ga", 0.9967, 0.0286, 0.7981], ["O", 0.9721, 0.3924, 0.7161], ["O", 0.7878, 0.9417, 0.847], ["O", 0.965, 0.3674, 0.8496], ["O", 0.1188, 0.2448, 0.7389], ["O", 0.6773, 0.4999, 0.7748], ["Ga", 0.3922, 0.4957, 0.8186], ["O", 0.3683, 0.8405, 0.7185], ["O", 0.1505, 0.4801, 0.9087], ["O", 0.9626, 0.1742, 0.8062], ["O", 0.8342, 0.3364, 0.9158], ["Ga", 0.7018, 0.6682, 0.8929], ["O", 0.8383, 0.8622, 0.9071], ["O", 0.8485, 0.8783, 0.7773], ["Ga", 0.6696, 0.9942, 0.8649], ["O", 0.7156, 0.984, 0.7118], ["O", 0.4223, 0.3306, 0.727], ["O", 0.0951, 0.4913, 0.7781], ["O", 0.2924, 0.5509, 0.7209], ["O", 0.3336, 0.669, 0.6608], ["O", 0.8421, 0.7087, 0.8632], ["Ga", 0.8401, 0.5284, 0.6824], ["O", 0.1474, 0.3373, 0.6625], ["Tb", 0.9948, 0.2138, 0.6967], ["Tb", 0.9971, 0.8235, 0.9329], ["O", 0.093, 0.0846, 0.8648], ["O", 0.7184, 0.5102, 0.9081], ["Tb", 0.3257, 0.9895, 0.6895], ["O", 0.3081, 0.6511, 0.9625], ["O", 0.9987, 0.4895, 0.9633], ["O", 0.6715, 0.8212, 0.6613], ["O", 0.5671, 0.6451, 0.8233], ["O", 0.597, 0.6912, 0.7379], ["O", 0.5085, 0.4948, 0.6639], ["O", 0.1814, 0.8371, 0.9626], ["Ga", 0.532, 0.5019, 0.7513], ["O", 0.8286, 0.1685, 0.9614], ["O", 0.6954, 0.8582, 0.9609], ["Ga", 0.6571, 0.0961, 0.6893], ["O", 0.0049, 0.6352, 0.9154], ["O", 0.0047, 0.7237, 0.7716], ["Ga", 0.7776, 0.1356, 0.8003], ["Ga", 0.3281, 0.1782, 0.815], ["Tb", 0.8857, 0.4805, 0.7501], ["Ga", 0.1607, 0.1761, 0.9394], ["Ga", 0.1731, 0.6443, 0.935], ["O", 0.6874, 0.0331, 0.9066], ["O", 0.363, 0.4498, 0.7766], ["Ga", 0.529, 0.3556, 0.6887], ["O", 0.6712, 0.3386, 0.9617], ["O", 0.5088, 0.994, 0.6606], ["Ga", 0.2031, 0.4378, 0.7539], ["O", 0.1675, 0.8204, 0.6611], ["O", 0.7043, 0.4668, 0.7125], ["Tb", 0.1145, 0.2994, 0.8692], ["O", 0.3132, 0.8009, 0.9122], ["O", 0.9787, 0.5069, 0.6594], ["O", 0.5124, 0.5927, 0.8967], ["O", 0.2552, 0.5238, 0.8406], ["Ga", 0.6536, 0.3437, 0.8011], ["O", 0.344, 0.0723, 0.8478], ["O", 0.8429, 0.6508, 0.9638], ["Ga", 0.6581, 0.1701, 0.9305], ["Ga", 0.4409, 0.9801, 0.8324], ["Tb", 0.3646, 0.664, 0.8834], ["Ga", 0.2487, 0.1829, 0.7449], ["Ga", 0.8414, 0.8421, 0.6792], ["O", 0.8164, 0.1695, 0.6621], ["Ga", 0.0185, 0.8249, 0.736], ["O", 0.4896, 0.1548, 0.9127], ["O", 0.0115, 0.0089, 0.9624], ["O", 0.0604, 0.6472, 0.8326], ["Tb", 0.4888, 0.7318, 0.6995], ["O", 0.8888, 0.8737, 0.7191], ["O", 0.5066, 0.0222, 0.9608], ["Ga", 0.9286, 0.912, 0.8625], ["O", 0.1456, 0.3205, 0.9629], ["O", 0.6478, 0.1075, 0.8331], ["O", 0.3177, 0.8921, 0.7992], ["O", 0.3658, 0.1872, 0.6633], ["Ga", 0.2678, 0.1155, 0.8812], ["O", 0.6751, 0.35, 0.6606], ["O", 0.7774, 0.2948, 0.7821], ["Ga", 0.0855, 0.4944, 0.8197], ["O", 0.9915, 0.0083, 0.6619], ["O", 0.3213, 0.3172, 0.8375], ["Tb", 0.1528, 0.6044, 0.6946]]}, "structure_after_r2scan": {"lattice_angstrom": [[9.228, 5.328, 0.0], [-9.228, 5.328, 0.0], [0.0, 0.0, 43.932]], "sites_fractional": [["Si", 0.9937, 0.5014, 0.6236], ["Si", 0.1652, 0.8308, 0.6248], ["Si", 0.0017, 0.0056, 0.6237], ["Si", 0.1655, 0.3372, 0.6248], ["Si", 0.3304, 0.6658, 0.6238], ["Si", 0.3373, 0.1714, 0.6248], ["Si", 0.4971, 0.5009, 0.6251], ["Si", 0.6651, 0.832, 0.6231], ["Si", 0.4991, 0.9987, 0.6233], ["Si", 0.6657, 0.3373, 0.6235], ["Si", 0.832, 0.6687, 0.6217], ["Si", 0.8281, 0.1658, 0.6253], ["C", 0.1638, 0.6654, 0.6095], ["C", 0.3321, 0.0007, 0.6106], ["C", 0.169, 0.1703, 0.6106], ["C", 0.3324, 0.5008, 0.6098], ["C", 0.499, 0.8327, 0.6095], ["C", 0.4996, 0.3361, 0.6096], ["C", 0.664, 0.6661, 0.6092], ["C", 0.832, 0.0018, 0.61], ["C", 0.665, 0.1684, 0.6102], ["C", 0.8305, 0.5018, 0.6085], ["C", 0.0006, 0.8365, 0.6099], ["C", 0.9955, 0.3331, 0.6108], ["Si", 0.1661, 0.6662, 0.5667], ["Si", 0.3329, 0.0001, 0.567], ["Si", 0.1674, 0.1674, 0.567], ["Si", 0.3332, 0.4999, 0.5668], ["Si", 0.4998, 0.8328, 0.5665], ["Si", 0.4997, 0.3339, 0.5667], ["Si", 0.6655, 0.666, 0.5663], ["Si", 0.833, 0.0006, 0.5667], ["Si", 0.6667, 0.1671, 0.5668], ["Si", 0.8327, 0.5002, 0.566], ["Si", 0.0005, 0.8341, 0.5666], ["Si", 0.999, 0.333, 0.5671], ["C", 0.1667, 0.5, 0.5523], ["C", 0.3333, 0.8333, 0.5523], ["C", 0.1667, 1.0, 0.5523], ["C", 0.3333, 0.3333, 0.5523], ["C", 0.5, 0.6667, 0.5523], ["C", 0.5, 0.1667, 0.5523], ["C", 0.6667, 0.5, 0.5523], ["C", 0.8333, 0.8333, 0.5523], ["C", 0.6667, 1.0, 0.5523], ["C", 0.8333, 0.3333, 0.5523], ["C", 0.0, 0.6667, 0.5523], ["C", 0.0, 0.1667, 0.5523], ["Si", 0.1667, 0.5, 0.5092], ["Si", 0.3333, 0.8333, 0.5092], ["Si", 0.1667, 1.0, 0.5092], ["Si", 0.3333, 0.3333, 0.5092], ["Si", 0.5, 0.6667, 0.5092], ["Si", 0.5, 0.1667, 0.5092], ["Si", 0.6667, 0.5, 0.5092], ["Si", 0.8333, 0.8333, 0.5092], ["Si", 0.6667, 1.0, 0.5092], ["Si", 0.8333, 0.3333, 0.5092], ["Si", 0.0, 0.6667, 0.5092], ["Si", 0.0, 0.1667, 0.5092], ["C", 0.1667, 0.6667, 0.4948], ["C", 0.3333, 0.0, 0.4948], ["C", 0.1667, 0.1667, 0.4948], ["C", 0.3333, 0.5, 0.4948], ["C", 0.5, 0.8333, 0.4948], ["C", 0.5, 0.3333, 0.4948], ["C", 0.6667, 0.6667, 0.4948], ["C", 0.8333, 0.0, 0.4948], ["C", 0.6667, 0.1667, 0.4948], ["C", 0.8333, 0.5, 0.4948], ["C", 0.0, 0.8333, 0.4948], ["C", 0.0, 0.3333, 0.4948], ["Si", 0.1667, 0.6667, 0.4518], ["Si", 0.3333, 0.0, 0.4518], ["Si", 0.1667, 0.1667, 0.4518], ["Si", 0.3333, 0.5, 0.4518], ["Si", 0.5, 0.8333, 0.4518], ["Si", 0.5, 0.3333, 0.4518], ["Si", 0.6667, 0.6667, 0.4518], ["Si", 0.8333, 0.0, 0.4518], ["Si", 0.6667, 0.1667, 0.4518], ["Si", 0.8333, 0.5, 0.4518], ["Si", 0.0, 0.8333, 0.4518], ["Si", 0.0, 0.3333, 0.4518], ["C", 1.0, 0.5, 0.4376], ["C", 0.1667, 0.8333, 0.4376], ["C", 0.0, 0.0, 0.4376], ["C", 0.1667, 0.3333, 0.4376], ["C", 0.3333, 0.6667, 0.4376], ["C", 0.3333, 0.1667, 0.4376], ["C", 0.5, 0.5, 0.4376], ["C", 0.6667, 0.8333, 0.4376], ["C", 0.5, 1.0, 0.4376], ["C", 0.6667, 0.3333, 0.4376], ["C", 0.8333, 0.6667, 0.4376], ["C", 0.8333, 0.1667, 0.4376], ["Si", 1.0, 0.5, 0.3945], ["Si", 0.1667, 0.8333, 0.3945], ["Si", 0.0, 0.0, 0.3945], ["Si", 0.1667, 0.3333, 0.3945], ["Si", 0.3333, 0.6667, 0.3945], ["Si", 0.3333, 0.1667, 0.3945], ["Si", 0.5, 0.5, 0.3945], ["Si", 0.6667, 0.8333, 0.3945], ["Si", 0.5, 1.0, 0.3945], ["Si", 0.6667, 0.3333, 0.3945], ["Si", 0.8333, 0.6667, 0.3945], ["Si", 0.8333, 0.1667, 0.3945], ["C", 0.1667, 0.6667, 0.3802], ["C", 0.3333, 0.0, 0.3802], ["C", 0.1667, 0.1667, 0.3802], ["C", 0.3333, 0.5, 0.3802], ["C", 0.5, 0.8333, 0.3802], ["C", 0.5, 0.3333, 0.3802], ["C", 0.6667, 0.6667, 0.3802], ["C", 0.8333, 0.0, 0.3802], ["C", 0.6667, 0.1667, 0.3802], ["C", 0.8333, 0.5, 0.3802], ["C", 0.0, 0.8333, 0.3802], ["C", 0.0, 0.3333, 0.3802], ["H", 0.1667, 0.6667, 0.3558], ["H", 0.3333, 0.0, 0.3558], ["H", 0.1667, 0.1667, 0.3558], ["H", 0.3333, 0.5, 0.3558], ["H", 0.5, 0.8333, 0.3558], ["H", 0.5, 0.3333, 0.3558], ["H", 0.6667, 0.6667, 0.3558], ["H", 0.8333, 0.0, 0.3558], ["H", 0.6667, 0.1667, 0.3558], ["H", 0.8333, 0.5, 0.3558], ["H", 0.0, 0.8333, 0.3558], ["H", 0.0, 0.3333, 0.3558], ["Si", 0.0017, 0.4967, 0.0017], ["Si", 0.1718, 0.8317, 0.0003], ["Si", 0.0025, 0.0001, 0.0005], ["Si", 0.1665, 0.3319, 0.0004], ["Si", 0.3309, 0.6611, 0.999], ["Si", 0.3336, 0.169, 0.9997], ["Si", 0.5012, 0.5005, 0.9995], ["Si", 0.6725, 0.8348, 0.9975], ["Si", 0.5019, 0.9996, 0.9988], ["Si", 0.6666, 0.331, 0.0001], ["Si", 0.8333, 0.6609, 0.0007], ["Si", 0.8332, 0.1642, 0.9997], ["C", 0.1668, 0.6646, 0.0148], ["C", 0.3359, 0.0013, 0.0134], ["C", 0.1674, 0.166, 0.0146], ["C", 0.3333, 0.4976, 0.0143], ["C", 0.5014, 0.8315, 0.0121], ["C", 0.5015, 0.3325, 0.014], ["C", 0.6693, 0.6675, 0.0136], ["C", 0.836, 0.0003, 0.0139], ["C", 0.6675, 0.1648, 0.0137], ["C", 0.8337, 0.4957, 0.0148], ["C", 0.0019, 0.8317, 0.0134], ["C", 0.9997, 0.3302, 0.0145], ["Si", 0.1667, 0.6663, 0.0574], ["Si", 0.334, 0.0004, 0.0569], ["Si", 0.1669, 0.1667, 0.0574], ["Si", 0.3333, 0.4995, 0.057], ["Si", 0.5003, 0.8327, 0.0562], ["Si", 0.5002, 0.333, 0.057], ["Si", 0.6669, 0.6672, 0.0567], ["Si", 0.8336, 0.0, 0.057], ["Si", 0.6666, 0.1661, 0.057], ["Si", 0.833, 0.499, 0.0576], ["Si", 0.0002, 0.8331, 0.057], ["Si", 0.9998, 0.3324, 0.0575], ["C", 0.1667, 0.5, 0.0715], ["C", 0.3333, 0.8333, 0.0715], ["C", 0.1667, 1.0, 0.0715], ["C", 0.3333, 0.3333, 0.0715], ["C", 0.5, 0.6667, 0.0715], ["C", 0.5, 0.1667, 0.0715], ["C", 0.6667, 0.5, 0.0715], ["C", 0.8333, 0.8333, 0.0715], ["C", 0.6667, 1.0, 0.0715], ["C", 0.8333, 0.3333, 0.0715], ["C", 0.0, 0.6667, 0.0715], ["C", 0.0, 0.1667, 0.0715], ["Si", 0.1667, 0.5, 0.1146], ["Si", 0.3333, 0.8333, 0.1146], ["Si", 0.1667, 1.0, 0.1146], ["Si", 0.3333, 0.3333, 0.1146], ["Si", 0.5, 0.6667, 0.1146], ["Si", 0.5, 0.1667, 0.1146], ["Si", 0.6667, 0.5, 0.1146], ["Si", 0.8333, 0.8333, 0.1146], ["Si", 0.6667, 1.0, 0.1146], ["Si", 0.8333, 0.3333, 0.1146], ["Si", 0.0, 0.6667, 0.1146], ["Si", 0.0, 0.1667, 0.1146], ["C", 0.1667, 0.6667, 0.129], ["C", 0.3333, 0.0, 0.129], ["C", 0.1667, 0.1667, 0.129], ["C", 0.3333, 0.5, 0.129], ["C", 0.5, 0.8333, 0.129], ["C", 0.5, 0.3333, 0.129], ["C", 0.6667, 0.6667, 0.129], ["C", 0.8333, 0.0, 0.129], ["C", 0.6667, 0.1667, 0.129], ["C", 0.8333, 0.5, 0.129], ["C", 0.0, 0.8333, 0.129], ["C", 0.0, 0.3333, 0.129], ["Si", 0.1667, 0.6667, 0.172], ["Si", 0.3333, 0.0, 0.172], ["Si", 0.1667, 0.1667, 0.172], ["Si", 0.3333, 0.5, 0.172], ["Si", 0.5, 0.8333, 0.172], ["Si", 0.5, 0.3333, 0.172], ["Si", 0.6667, 0.6667, 0.172], ["Si", 0.8333, 0.0, 0.172], ["Si", 0.6667, 0.1667, 0.172], ["Si", 0.8333, 0.5, 0.172], ["Si", 0.0, 0.8333, 0.172], ["Si", 0.0, 0.3333, 0.172], ["C", 1.0, 0.5, 0.1861], ["C", 0.1667, 0.8333, 0.1861], ["C", 0.0, 0.0, 0.1861], ["C", 0.1667, 0.3333, 0.1861], ["C", 0.3333, 0.6667, 0.1861], ["C", 0.3333, 0.1667, 0.1861], ["C", 0.5, 0.5, 0.1861], ["C", 0.6667, 0.8333, 0.1861], ["C", 0.5, 1.0, 0.1861], ["C", 0.6667, 0.3333, 0.1861], ["C", 0.8333, 0.6667, 0.1861], ["C", 0.8333, 0.1667, 0.1861], ["Si", 1.0, 0.5, 0.2293], ["Si", 0.1667, 0.8333, 0.2293], ["Si", 0.0, 0.0, 0.2293], ["Si", 0.1667, 0.3333, 0.2293], ["Si", 0.3333, 0.6667, 0.2293], ["Si", 0.3333, 0.1667, 0.2293], ["Si", 0.5, 0.5, 0.2293], ["Si", 0.6667, 0.8333, 0.2293], ["Si", 0.5, 1.0, 0.2293], ["Si", 0.6667, 0.3333, 0.2293], ["Si", 0.8333, 0.6667, 0.2293], ["Si", 0.8333, 0.1667, 0.2293], ["C", 0.1667, 0.6667, 0.2436], ["C", 0.3333, 0.0, 0.2436], ["C", 0.1667, 0.1667, 0.2436], ["C", 0.3333, 0.5, 0.2436], ["C", 0.5, 0.8333, 0.2436], ["C", 0.5, 0.3333, 0.2436], ["C", 0.6667, 0.6667, 0.2436], ["C", 0.8333, 0.0, 0.2436], ["C", 0.6667, 0.1667, 0.2436], ["C", 0.8333, 0.5, 0.2436], ["C", 0.0, 0.8333, 0.2436], ["C", 0.0, 0.3333, 0.2436], ["H", 0.1667, 0.6667, 0.268], ["H", 0.3333, 0.0, 0.268], ["H", 0.1667, 0.1667, 0.268], ["H", 0.3333, 0.5, 0.268], ["H", 0.5, 0.8333, 0.268], ["H", 0.5, 0.3333, 0.268], ["H", 0.6667, 0.6667, 0.268], ["H", 0.8333, 0.0, 0.268], ["H", 0.6667, 0.1667, 0.268], ["H", 0.8333, 0.5, 0.268], ["H", 0.0, 0.8333, 0.268], ["H", 0.0, 0.3333, 0.268], ["O", 0.2041, 0.0925, 0.785], ["O", 0.2064, 0.981, 0.9139], ["Ga", 0.7337, 0.8604, 0.7476], ["Tb", 0.7845, 0.654, 0.8116], ["Ga", 0.1338, 0.7876, 0.8069], ["O", 0.5501, 0.126, 0.7155], ["O", 0.7399, 0.4389, 0.8331], ["Tb", 0.4999, 0.3693, 0.9277], ["Tb", 0.4948, 0.9752, 0.755], ["O", 0.6799, 0.9624, 0.7758], ["O", 0.833, 0.6759, 0.6599], ["O", 0.325, 0.1798, 0.9621], ["Ga", 0.8159, 0.988, 0.9325], ["Ga", 0.0019, 0.3236, 0.9349], ["O", 0.9668, 0.6479, 0.7152], ["Tb", 0.8946, 0.4899, 0.871], ["O", 0.1725, 0.9783, 0.729], ["Ga", 0.3589, 0.9614, 0.9313], ["O", 0.9976, 0.1574, 0.9159], ["Ga", 0.8406, 0.4872, 0.9399], ["O", 0.5023, 0.4997, 0.9633], ["O", 0.4794, 0.8452, 0.8582], ["O", 0.0204, 0.8684, 0.8222], ["O", 0.4914, 0.1669, 0.7918], ["O", 0.2854, 0.2605, 0.9038], ["Ga", 0.0116, 0.0084, 0.7978], ["O", 0.9725, 0.3907, 0.7156], ["O", 0.7954, 0.9301, 0.8474], ["O", 0.974, 0.3519, 0.8489], ["O", 0.1158, 0.232, 0.7409], ["O", 0.6957, 0.474, 0.7735], ["Ga", 0.4061, 0.4775, 0.8178], ["O", 0.3491, 0.8196, 0.7184], ["O", 0.151, 0.4712, 0.9085], ["O", 0.9796, 0.1516, 0.8091], ["O", 0.8382, 0.328, 0.9158], ["Ga", 0.7073, 0.6543, 0.8924], ["O", 0.8384, 0.8495, 0.9064], ["O", 0.8805, 0.8587, 0.7723], ["Ga", 0.6745, 0.9768, 0.8661], ["O", 0.6525, 0.9357, 0.7163], ["O", 0.4094, 0.3012, 0.7251], ["O", 0.1135, 0.4791, 0.7794], ["O", 0.2798, 0.5285, 0.7195], ["O", 0.3285, 0.6652, 0.6607], ["O", 0.849, 0.6929, 0.8632], ["Ga", 0.8269, 0.5248, 0.6847], ["O", 0.159, 0.3405, 0.6615], ["Tb", 0.0143, 0.2276, 0.6962], ["Tb", 0.0015, 0.8179, 0.9329], ["O", 0.1016, 0.0635, 0.8653], ["O", 0.7239, 0.4987, 0.908], ["Tb", 0.323, 0.99, 0.6924], ["O", 0.3074, 0.6425, 0.9629], ["O", 0.9993, 0.4837, 0.9634], ["O", 0.6713, 0.8243, 0.661], ["O", 0.583, 0.6241, 0.8226], ["O", 0.5909, 0.6657, 0.7401], ["O", 0.4962, 0.4993, 0.6628], ["O", 0.1844, 0.8298, 0.9628], ["Ga", 0.5576, 0.4761, 0.7469], ["O", 0.8291, 0.1629, 0.9612], ["O", 0.698, 0.852, 0.961], ["Ga", 0.6491, 0.0711, 0.6894], ["O", 0.0096, 0.6285, 0.9156], ["O", 0.0193, 0.7061, 0.7727], ["Ga", 0.7946, 0.1143, 0.8031], ["Ga", 0.3441, 0.1619, 0.8147], ["Tb", 0.9159, 0.4707, 0.7549], ["Ga", 0.165, 0.1716, 0.9396], ["Ga", 0.1756, 0.6376, 0.9354], ["O", 0.6921, 0.0227, 0.9072], ["O", 0.3785, 0.429, 0.7758], ["Ga", 0.5083, 0.3522, 0.685], ["O", 0.673, 0.3333, 0.9617], ["O", 0.5015, 0.993, 0.6606], ["Ga", 0.2233, 0.4269, 0.7548], ["O", 0.1689, 0.8234, 0.6618], ["O", 0.6678, 0.4737, 0.7104], ["Tb", 0.1199, 0.2769, 0.8675], ["O", 0.3197, 0.7905, 0.9123], ["O", 0.9733, 0.5084, 0.6605], ["O", 0.5173, 0.5747, 0.8965], ["O", 0.2697, 0.5062, 0.8406], ["Ga", 0.6686, 0.3187, 0.8012], ["O", 0.3521, 0.0534, 0.8479], ["O", 0.8442, 0.645, 0.9636], ["Ga", 0.6637, 0.1611, 0.9311], ["Ga", 0.4515, 0.9636, 0.8322], ["Tb", 0.3678, 0.6459, 0.8847], ["Ga", 0.2421, 0.1637, 0.7451], ["Ga", 0.8422, 0.8416, 0.677], ["O", 0.8149, 0.1562, 0.6639], ["Ga", 0.9933, 0.8114, 0.7398], ["O", 0.4962, 0.1452, 0.9123], ["O", 0.0119, 0.0043, 0.9621], ["O", 0.0762, 0.6359, 0.8339], ["Tb", 0.4842, 0.7016, 0.6988], ["O", 0.8718, 0.8659, 0.717], ["O", 0.5096, 0.0164, 0.961], ["Ga", 0.9341, 0.8953, 0.8621], ["O", 0.1461, 0.3145, 0.9627], ["O", 0.6576, 0.091, 0.8339], ["O", 0.3318, 0.8738, 0.7989], ["O", 0.3599, 0.1835, 0.6627], ["Ga", 0.2803, 0.1028, 0.8815], ["O", 0.6703, 0.354, 0.6611], ["O", 0.7943, 0.2697, 0.783], ["Ga", 0.1026, 0.4846, 0.8211], ["O", 0.9943, 0.0088, 0.6614], ["O", 0.3335, 0.2988, 0.8372], ["Tb", 0.1526, 0.6148, 0.6955]]}, "definitions": "The barrier for holes is the channel's valence edge less the insulator's, and that for electrons is the insulator's conduction edge less the channel's. By our own rule, the glass's valence edge passes over one filled level for every 20 anions, which in oxides usually puts it 0.2 to 0.7 eV under the highest, and with nitrogen can put it further. Its conduction edge passes over up to as many empty levels that are spread over fewer than ten atoms.", "run_times": ["r²SCAN and HSE06 on the channel's crystal in our DFT code (8 atoms): 8 s on 16 vCPUs (Intel Xeon).", "melt, quench and vibrations of the glass with PET-MAD, 6 runs (115 atoms): 1,170 to 2,497 s each on 4 vCPUs (AMD EPYC, Intel Xeon).", "r²SCAN relaxation of the glass in our DFT code, 6 runs (115 atoms): 179 to 767 s each on 16 vCPUs (Intel Xeon).", "levels of the glass in our DFT code, once with HSE06 and twice with dielectric-dependent PBE0, 6 runs (115 atoms): 615 to 2,242 s each on 16 vCPUs (Intel Xeon).", "melt and quench of the insulator on the channel with PET-MAD, 10 runs (280 atoms): 1,416 to 3,960 s each on 16 vCPUs (AMD EPYC).", "r²SCAN relaxation of the stack in our DFT code, 10 runs (376 atoms): 241 to 422 s each on 16 vCPUs (Intel Xeon)."]}